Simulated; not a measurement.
{"formula": "Rb2HfMoN4", "space_group": "I-4", "property": "relaxed structure and formation energy", "method": {"name": "r²SCAN", "program": "dft", "known_error": "On compounds other than oxides and halides in our tests, it missed measured formation enthalpies by 0.06 eV per atom and volumes by 1.6% on average. Its competing phases and elements may have used any of our builds. Put on one zero, their energies agreed within 0.13 meV per atom in nine of ten, but about one magnetic run in fifty ended in another state."}, "notes": ["A learned potential took the relaxation's first steps, and DFT finished it. No distortion of lower symmetry was looked for, except any that an order of spins or orbitals brings, so the crystal may be unstable against one.", "The values with spin–orbit coupling rest on a further run, with no atom moved. All the others leave it out.", "The hull is built from a list of measured and predicted phases of these elements, in the same method. Most of those were relaxed by a learned potential and then loosely by DFT, which in a few left the potential's cell as it was.", "In our tests the cohesive energies of 22 transition metals missed by 0.4 eV per atom on average, and a compound carries its elements' errors in proportion.", "A label such as Rb1 counts that element's sites, in the structure's order.", "The formation energy is relative to bcc Rb, hcp Hf, bcc Mo and N₂ molecules.", "Our list of phases has no other structure of this formula, so none was compared.", "One of its competing phases is an azide, and r²SCAN makes azides too stable beside N₂. In our tests without dispersion, 11 metal azides all came out below their measured formation enthalpies (Gray and Waddington, 1956, Proc. R. Soc. Lond. A 235, 106), by 0.5 to 1.1 eV for each N₃ group. So an azide can seem stable though the real one would release energy by giving off N₂.", "The gap in r²SCAN is typically 20 to 30% too narrow, by our tests."], "structure": {"cell": {"a": 6.016, "c": 8.68}, "sites": [["Rb", "2a", 0, 0, 0], ["Rb", "2c", 0, 0.5, 0.25], ["Hf", "2b", 0, 0, 0.5], ["Mo", "2d", 0, 0.5, 0.75], ["N", "8g", 0.0944, 0.2637, 0.6296]], "relaxed_in": "r²SCAN", "before_relaxation": {"source": "a calculated one from the Open Quantum Materials Database", "space_group": "I-4", "cell": {"a": 6.009, "c": 8.691}, "sites": [["Rb", "2a", 0, 0, 0], ["Rb", "2c", 0, 0.5, 0.25], ["Hf", "2b", 0, 0, 0.5], ["Mo", "2d", 0, 0.5, 0.75], ["N", "8g", 0.1, 0.2627, 0.6295]]}}, "values": {"formation_energy_eV_per_atom": -0.934, "energy_above_hull_meV_per_atom": 8, "cohesive_energy_eV_per_atom": 5.01, "band_gap_eV": 2.28, "gap_is_direct": false, "least_direct_gap_eV": 2.39, "density_g_per_cm3": 5.3, "volume_Å3_per_atom": 19.63, "magnetic_order": "none", "formation_energy_with_spin_orbit_eV_per_atom": -0.933, "band_gap_with_spin_orbit_eV": 2.26, "least_direct_gap_with_spin_orbit_eV": 2.38, "dimensions_of_bonding": 3, "is_polar": false, "nearest_neighbours_Å": {"Mo–N": 1.85, "Hf–N": 2.03, "Rb–N": 3.04}, "neighbours": {"Rb1": "8 N (4 at 3.04 and 4 at 3.63 Å) [4 more N at 4.01 Å]", "Rb2": "8 N (4 at 3.09 and 4 at 3.63 Å) [4 more N at 4.05 Å]", "Hf": "4 N at 2.03 Å [HfN₄ tetrahedron]", "Mo": "4 N at 1.85 Å [MoN₄ tetrahedron]", "N": "1 Mo at 1.85 Å, 1 Hf at 2.03 Å (Mo–N–Hf 146°) and 4 Rb (1 at 3.04, 1 at 3.09 and 2 at 3.63 Å)"}, "shortest_distances_of_other_pairs_Å": {"Rb–Rb": 3.71, "Rb–Hf": 3.71, "Rb–Mo": 3.71, "Hf–Mo": 3.71}, "lowest_mixture_of_other_formulas": [{"formula": "Rb10Mo6N15", "space_group": "R-3c", "share_of_atoms": 0.646, "formation_energy_eV_per_atom": -0.574, "structure_is_by_analogy": true}, {"formula": "RbHf2N3", "space_group": "P-3m1", "share_of_atoms": 0.234, "formation_energy_eV_per_atom": -1.554, "structure_is_from": "our own calculations"}, {"formula": "Hf3N4", "space_group": "Pnma", "share_of_atoms": 0.109, "formation_energy_eV_per_atom": -1.873, "structure_is_from": "the Materials Project"}, {"formula": "RbN3", "space_group": "I4/mcm", "share_of_atoms": 0.01, "formation_energy_eV_per_atom": -0.183, "structure_is_from": "the Materials Project"}], "energy_above_that_mixture_meV_per_atom": 8}, "notes_on_the_results": {"notes": ["Through its 4 N, Hf shares corners with 4 Mo. Through its 4 N, Mo shares corners with 4 Hf. That count leaves out Rb.", "No moments survive from a start with parallel spins.", "The band gap is indirect, from Γ to a point near k = (0, 0, 0.38). At their nearest, the two edges' k-points lie 0.28 Å⁻¹ apart. The least direct gap lies at a point near k = (0, 0, 0.19). Here k is in the reciprocal axes of the conventional cell."]}, "run_times": {"relaxation_and_ground_state": ["The learned potential PET-MAD, first guess at the structure, which DFT may not use (8 atoms): 12 s on 4 vCPUs (Intel Xeon).", "r²SCAN single point, 3 runs (8 atoms): from 5 s (4×4×4 k-mesh) to 13 s (6×6×6 k-mesh) on 4 vCPUs (Intel Xeon), summing to 26 s.", "r²SCAN relaxation (8 atoms, 4×4×4 k-mesh, 5 steps): 12 s on 4 vCPUs (Intel Xeon).", "r²SCAN single point with band energies, 4 runs (8 atoms, 4×4×4 k-mesh): from 7 s (bands at 12 k-points) to 12 s (bands at 76 k-points) on 4 vCPUs (Intel Xeon), summing to 37 s.", "r²SCAN+SOC single point with band energies (8 atoms, 4×4×4 k-mesh, bands at 11 k-points): 21 s on 4 vCPUs (Intel Xeon).", "Together these used 7.2 vCPU-minutes."]}}